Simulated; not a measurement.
{"formula": "Rb3K5H8", "space_group": "R-3m", "property": "electric field gradients and quadrupole couplings", "method": {"name": "r²SCAN", "program": "dft", "known_error": "In our tests on 74 crystals, 83 quadrupole couplings of various elements lay typically 10% from the measured ones, and within 25% four times in five, though small ones can be far off."}, "notes": ["The gradients are for atoms at rest. Vzz is the tensor's principal value of largest size. A coupling is the size of eQVzz/h, for the isotope's tabulated quadrupole moment Q (Stone, IAEA, INDC(NDS)-0833, 2021). A site's number counts its element's sites in the structure's order.", "Our tests had no ²H.", "The remaining notes are on the crystal's structure and ground state.", "The gap in r²SCAN is typically 20 to 30% too narrow, by our tests."], "caution": "Some of these results are doubtful; see the notes after them.", "structure": {"cell": {"a": 8.19, "c": 20.078}, "sites": [["Rb", "9d", 0.5, 0, 0.5], ["K", "3a", 0, 0, 0], ["K", "3b", 0, 0, 0.5], ["K", "9e", 0.5, 0, 0], ["H", "6c", 0, 0, 0.2544], ["H", "18h", 0.1639, 0.8361, 0.5861]], "relaxed_in": "r²SCAN", "starting_structure": "a calculated one from the Alexandria database"}, "values": {"sites": {"Rb": {"Vzz_1e21_V_per_m2": 1.24, "asymmetry": 0.95, "isotope": "87Rb", "quadrupole_coupling_size_MHz": 4.0, "highest_NQR_line_MHz": 2.28}, "K1": {"Vzz_1e21_V_per_m2": 0.62, "asymmetry": 0.0, "Vzz_axis": "along c", "isotope": "39K", "quadrupole_coupling_size_MHz": 0.9, "highest_NQR_line_MHz": 0.45}, "K2": {"Vzz_1e21_V_per_m2": -0.63, "asymmetry": 0.0, "Vzz_axis": "along c", "isotope": "39K", "quadrupole_coupling_size_MHz": 0.923, "highest_NQR_line_MHz": 0.461}, "K3": {"Vzz_1e21_V_per_m2": -0.45, "asymmetry": 0.97, "isotope": "39K", "quadrupole_coupling_size_MHz": 0.661, "highest_NQR_line_MHz": 0.379}, "H1": {"Vzz_1e21_V_per_m2": 0.0}, "H2": {"Vzz_1e21_V_per_m2": -0.011, "asymmetry": 0.03, "isotope": "2H", "quadrupole_coupling_size_MHz": 0.0008, "highest_NQR_line_MHz": 0.0006}}}, "ground_state": {"method": "r²SCAN", "program": "dft", "energy_above_hull_meV_per_atom": 5, "magnetic_order": "none"}, "notes_on_the_results": {"notes": ["At H1, Vzz is under 0.005 in size, and is counted as zero.", "Where the asymmetry is near 1, Vzz's sign and axis say little."]}, "run_times": {"this_property": ["r²SCAN single point with electric field gradients (16 atoms, 5×5×5 k-mesh): 9 s on 4 vCPUs (Intel Xeon)."]}}